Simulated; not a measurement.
{"material": "amorphous Hf₀.₈Nb₀.₂O₂.₁ on GaN", "family": "amorphous insulators on GaN and silicon carbide", "design": {"channel": "GaN", "host": "Hf", "guest": "Nb", "share": 0.2, "nitrogen": 0}, "what": "one periodic stack of amorphous Hf₀.₈Nb₀.₂O₂.₁ and GaN(0001), with two interfaces", "formula": "Ga120Hf24Nb6H18N120O72", "method": "Quenched from the melt with the learned potential PET-MAD, and partly relaxed in r²SCAN with the channel's inner planes held. The barriers use this stack's line-up, HSE06 edges for the channel, and dielectric-dependent PBE0 edges for the vibrating glass. The channel is two mirrored halves, whose backs are capped with hydrogen and face each other across a gap.", "check_against_measurements": {"summary": "Barriers for holes were compared with 18 photoemission values from three groups, mostly of simple oxides on GaN. A change of insulator within one group's values was 0.63 eV off, against 1.03 eV for predicting no change, but among the metal oxides alone it was hardly better than predicting no change. Barriers for electrons failed the same check (1.6 eV off, no better than no change), and oxynitrides, the interface's own dipole and the other properties are unchecked.", "properties": {"barrier for holes": {"bar": "missed, with an error in a change of 0.63 eV, where 0.5 was allowed and predicting no change gives 1.03", "least_change_taken_as_resolved": "0.65 eV"}}, "failed": {"barrier for electrons": "an error in a change of 1.63 eV, against a bar of 0.50 and 1.60 for predicting no change"}}, "known_limit": "Against 12 measured cases on GaN and SiC, ten of this method's conduction edges were within about 0.8 eV, as often high as low. MgO's was about 3 eV too low, and that of an oxide of Al and Ti 1.5 eV too high. So a change in the barrier for electrons between insulators was no better than predicting none.", "caveats": ["By our own rule, a cell is partly crystallised if its cations' strongest Bragg peak is over half a perfect crystal's. Glassy ones have 0.15 to 0.4 of it, and some lie between.", "The hybrid's gaps of these glasses can miss those of real films by about 2 eV either way. Silica's is 9.9 eV against a measured 8.9 (Afanas'ev and Stesmans, 2000), and MgO's barriers on GaN are 2.3 eV for holes and 0.1 for electrons, against a measured 1.2 and 2.8 (Supardan and colleagues, 2019)."], "against_photoemission": "This very pair wasn't compared. In the check's HfO₂ on GaN, the barrier for holes is 0.31 eV above the median of 2 series of measurements (whose values span 1.3 eV). This design may miss by another amount.", "quench_ps": 13.8, "partly_crystallised": false, "strongest_bragg_peak_of_the_cations": 0.333, "barriers_ev": {"electrons": 1.384, "holes": 1.008}, "r2scan_gap_at_one_k_point_ev": 2.37, "largest_force_left_ev_angstrom": 0.059, "structure_from_learned_potential": {"lattice_angstrom": [[9.567, 5.524, 0.0], [-9.567, 5.524, 0.0], [0.0, 0.0, 44.158]], "sites_fractional": [["Ga", 0.0041, 0.5022, 0.6333], ["Ga", 0.1665, 0.8348, 0.6345], ["Ga", 0.9975, 0.9985, 0.6359], ["Ga", 0.1623, 0.3273, 0.6377], ["Ga", 0.3357, 0.6691, 0.6344], ["Ga", 0.3273, 0.1629, 0.6358], ["Ga", 0.4958, 0.495, 0.6375], ["Ga", 0.6656, 0.834, 0.6328], ["Ga", 0.5006, 0.0005, 0.6345], ["Ga", 0.6676, 0.338, 0.6356], ["Ga", 0.8321, 0.6651, 0.635], ["Ga", 0.834, 0.1714, 0.6355], ["N", 0.1695, 0.669, 0.6196], ["N", 0.3345, 0.0016, 0.6209], ["N", 0.1626, 0.1636, 0.621], ["N", 0.3298, 0.4967, 0.6226], ["N", 0.5007, 0.835, 0.6195], ["N", 0.4971, 0.3301, 0.6214], ["N", 0.6629, 0.6627, 0.6213], ["N", 0.8335, 0.0033, 0.6211], ["N", 0.6661, 0.1701, 0.6209], ["N", 0.8351, 0.5013, 0.6208], ["N", 0.997, 0.8326, 0.6209], ["N", 0.0017, 0.334, 0.6203], ["Ga", 0.1673, 0.6671, 0.5761], ["Ga", 0.3338, 0.0006, 0.5767], ["Ga", 0.1662, 0.1666, 0.5769], ["Ga", 0.3326, 0.4989, 0.5776], ["Ga", 0.4998, 0.8337, 0.5759], ["Ga", 0.4995, 0.3327, 0.5771], ["Ga", 0.6655, 0.6651, 0.5768], ["Ga", 0.8342, 0.0012, 0.5767], ["Ga", 0.6669, 0.1674, 0.5768], ["Ga", 0.8334, 0.5, 0.5764], ["Ga", 0.9996, 0.8334, 0.5767], ["Ga", 0.0008, 0.3331, 0.5766], ["N", 0.0, 0.5, 0.5621], ["N", 0.1667, 0.8333, 0.5621], ["N", 0.0, 0.0, 0.5621], ["N", 0.1667, 0.3333, 0.5621], ["N", 0.3333, 0.6667, 0.5621], ["N", 0.3333, 0.1667, 0.5621], ["N", 0.5, 0.5, 0.5621], ["N", 0.6667, 0.8333, 0.5621], ["N", 0.5, 0.0, 0.5621], ["N", 0.6667, 0.3333, 0.5621], ["N", 0.8333, 0.6667, 0.5621], ["N", 0.8333, 0.1667, 0.5621], ["Ga", 0.0, 0.5, 0.5178], ["Ga", 0.1667, 0.8333, 0.5178], ["Ga", 0.0, 0.0, 0.5178], ["Ga", 0.1667, 0.3333, 0.5178], ["Ga", 0.3333, 0.6667, 0.5178], ["Ga", 0.3333, 0.1667, 0.5178], ["Ga", 0.5, 0.5, 0.5178], ["Ga", 0.6667, 0.8333, 0.5178], ["Ga", 0.5, 0.0, 0.5178], ["Ga", 0.6667, 0.3333, 0.5178], ["Ga", 0.8333, 0.6667, 0.5178], ["Ga", 0.8333, 0.1667, 0.5178], ["N", 0.1667, 0.6667, 0.5033], ["N", 0.3333, 1.0, 0.5033], ["N", 0.1667, 0.1667, 0.5033], ["N", 0.3333, 0.5, 0.5033], ["N", 0.5, 0.8333, 0.5033], ["N", 0.5, 0.3333, 0.5033], ["N", 0.6667, 0.6667, 0.5033], ["N", 0.8333, 1.0, 0.5033], ["N", 0.6667, 0.1667, 0.5033], ["N", 0.8333, 0.5, 0.5033], ["N", 0.0, 0.8333, 0.5033], ["N", 1.0, 0.3333, 0.5033], ["Ga", 0.1667, 0.6667, 0.4589], ["Ga", 0.3333, 1.0, 0.4589], ["Ga", 0.1667, 0.1667, 0.4589], ["Ga", 0.3333, 0.5, 0.4589], ["Ga", 0.5, 0.8333, 0.4589], ["Ga", 0.5, 0.3333, 0.4589], ["Ga", 0.6667, 0.6667, 0.4589], ["Ga", 0.8333, 1.0, 0.4589], ["Ga", 0.6667, 0.1667, 0.4589], ["Ga", 0.8333, 0.5, 0.4589], ["Ga", 0.0, 0.8333, 0.4589], ["Ga", 1.0, 0.3333, 0.4589], ["N", 0.0, 0.5, 0.4445], ["N", 0.1667, 0.8333, 0.4445], ["N", 0.0, 0.0, 0.4445], ["N", 0.1667, 0.3333, 0.4445], ["N", 0.3333, 0.6667, 0.4445], ["N", 0.3333, 0.1667, 0.4445], ["N", 0.5, 0.5, 0.4445], ["N", 0.6667, 0.8333, 0.4445], ["N", 0.5, 0.0, 0.4445], ["N", 0.6667, 0.3333, 0.4445], ["N", 0.8333, 0.6667, 0.4445], ["N", 0.8333, 0.1667, 0.4445], ["Ga", 0.0, 0.5, 0.4001], ["Ga", 0.1667, 0.8333, 0.4001], ["Ga", 0.0, 0.0, 0.4001], ["Ga", 0.1667, 0.3333, 0.4001], ["Ga", 0.3333, 0.6667, 0.4001], ["Ga", 0.3333, 0.1667, 0.4001], ["Ga", 0.5, 0.5, 0.4001], ["Ga", 0.6667, 0.8333, 0.4001], ["Ga", 0.5, 0.0, 0.4001], ["Ga", 0.6667, 0.3333, 0.4001], ["Ga", 0.8333, 0.6667, 0.4001], ["Ga", 0.8333, 0.1667, 0.4001], ["N", 0.1667, 0.6667, 0.3856], ["N", 0.3333, 1.0, 0.3856], ["N", 0.1667, 0.1667, 0.3856], ["N", 0.3333, 0.5, 0.3856], ["N", 0.5, 0.8333, 0.3856], ["N", 0.5, 0.3333, 0.3856], ["N", 0.6667, 0.6667, 0.3856], ["N", 0.8333, 1.0, 0.3856], ["N", 0.6667, 0.1667, 0.3856], ["N", 0.8333, 0.5, 0.3856], ["N", 0.0, 0.8333, 0.3856], ["N", 1.0, 0.3333, 0.3856], ["H", 0.3333, 1.0, 0.3625], ["H", 0.1667, 0.1667, 0.3625], ["H", 0.3333, 0.5, 0.3625], ["H", 0.5, 0.8333, 0.3625], ["H", 0.6667, 0.6667, 0.3625], ["H", 0.6667, 0.1667, 0.3625], ["H", 0.8333, 0.5, 0.3625], ["H", 0.0, 0.8333, 0.3625], ["H", 1.0, 0.3333, 0.3625], ["Ga", 0.0054, 0.5002, 0.9992], ["Ga", 0.1726, 0.8354, 0.9997], ["Ga", 0.0022, 0.0002, 0.9993], ["Ga", 0.1654, 0.3294, 0.0025], ["Ga", 0.3407, 0.6705, 0.9984], ["Ga", 0.3352, 0.1663, 0.0008], ["Ga", 0.5075, 0.4987, 0.9992], ["Ga", 0.6709, 0.8352, 0.0006], ["Ga", 0.5027, 0.0005, 0.0031], ["Ga", 0.6694, 0.332, 0.9999], ["Ga", 0.8389, 0.6666, 0.9998], ["Ga", 0.839, 0.1706, 0.0023], ["N", 0.1708, 0.6675, 0.0134], ["N", 0.3345, 0.0004, 0.0153], ["N", 0.1675, 0.1639, 0.0154], ["N", 0.3382, 0.5006, 0.0127], ["N", 0.5047, 0.8337, 0.0154], ["N", 0.5029, 0.3315, 0.0148], ["N", 0.6709, 0.6653, 0.0141], ["N", 0.8388, 0.0029, 0.0148], ["N", 0.67, 0.168, 0.0157], ["N", 0.8379, 0.4993, 0.0136], ["N", 0.0046, 0.8337, 0.014], ["N", 0.0049, 0.3382, 0.016], ["Ga", 0.1673, 0.6668, 0.0582], ["Ga", 0.3329, 1.0, 0.0593], ["Ga", 0.1664, 0.1655, 0.0592], ["Ga", 0.3347, 0.5008, 0.0581], ["Ga", 0.5006, 0.8329, 0.0591], ["Ga", 0.5005, 0.3331, 0.0588], ["Ga", 0.6672, 0.6661, 0.0585], ["Ga", 0.8344, 0.0002, 0.0589], ["Ga", 0.6672, 0.1673, 0.0594], ["Ga", 0.8341, 0.4998, 0.0583], ["Ga", 0.0008, 0.8335, 0.0585], ["Ga", 0.0006, 0.3345, 0.0596], ["N", 0.0, 0.5, 0.0733], ["N", 0.1667, 0.8333, 0.0733], ["N", 0.0, 0.0, 0.0733], ["N", 0.1667, 0.3333, 0.0733], ["N", 0.3333, 0.6667, 0.0733], ["N", 0.3333, 0.1667, 0.0733], ["N", 0.5, 0.5, 0.0733], ["N", 0.6667, 0.8333, 0.0733], ["N", 0.5, 0.0, 0.0733], ["N", 0.6667, 0.3333, 0.0733], ["N", 0.8333, 0.6667, 0.0733], ["N", 0.8333, 0.1667, 0.0733], ["Ga", 0.0, 0.5, 0.1176], ["Ga", 0.1667, 0.8333, 0.1176], ["Ga", 0.0, 0.0, 0.1176], ["Ga", 0.1667, 0.3333, 0.1176], ["Ga", 0.3333, 0.6667, 0.1176], ["Ga", 0.3333, 0.1667, 0.1176], ["Ga", 0.5, 0.5, 0.1176], ["Ga", 0.6667, 0.8333, 0.1176], ["Ga", 0.5, 0.0, 0.1176], ["Ga", 0.6667, 0.3333, 0.1176], ["Ga", 0.8333, 0.6667, 0.1176], ["Ga", 0.8333, 0.1667, 0.1176], ["N", 0.1667, 0.6667, 0.1321], ["N", 0.3333, 1.0, 0.1321], ["N", 0.1667, 0.1667, 0.1321], ["N", 0.3333, 0.5, 0.1321], ["N", 0.5, 0.8333, 0.1321], ["N", 0.5, 0.3333, 0.1321], ["N", 0.6667, 0.6667, 0.1321], ["N", 0.8333, 1.0, 0.1321], ["N", 0.6667, 0.1667, 0.1321], ["N", 0.8333, 0.5, 0.1321], ["N", 0.0, 0.8333, 0.1321], ["N", 1.0, 0.3333, 0.1321], ["Ga", 0.1667, 0.6667, 0.1764], ["Ga", 0.3333, 1.0, 0.1764], ["Ga", 0.1667, 0.1667, 0.1764], ["Ga", 0.3333, 0.5, 0.1764], ["Ga", 0.5, 0.8333, 0.1764], ["Ga", 0.5, 0.3333, 0.1764], ["Ga", 0.6667, 0.6667, 0.1764], ["Ga", 0.8333, 1.0, 0.1764], ["Ga", 0.6667, 0.1667, 0.1764], ["Ga", 0.8333, 0.5, 0.1764], ["Ga", 0.0, 0.8333, 0.1764], ["Ga", 1.0, 0.3333, 0.1764], ["N", 0.0, 0.5, 0.1909], ["N", 0.1667, 0.8333, 0.1909], ["N", 0.0, 0.0, 0.1909], ["N", 0.1667, 0.3333, 0.1909], ["N", 0.3333, 0.6667, 0.1909], ["N", 0.3333, 0.1667, 0.1909], ["N", 0.5, 0.5, 0.1909], ["N", 0.6667, 0.8333, 0.1909], ["N", 0.5, 0.0, 0.1909], ["N", 0.6667, 0.3333, 0.1909], ["N", 0.8333, 0.6667, 0.1909], ["N", 0.8333, 0.1667, 0.1909], ["Ga", 0.0, 0.5, 0.2353], ["Ga", 0.1667, 0.8333, 0.2353], ["Ga", 0.0, 0.0, 0.2353], ["Ga", 0.1667, 0.3333, 0.2353], ["Ga", 0.3333, 0.6667, 0.2353], ["Ga", 0.3333, 0.1667, 0.2353], ["Ga", 0.5, 0.5, 0.2353], ["Ga", 0.6667, 0.8333, 0.2353], ["Ga", 0.5, 0.0, 0.2353], ["Ga", 0.6667, 0.3333, 0.2353], ["Ga", 0.8333, 0.6667, 0.2353], ["Ga", 0.8333, 0.1667, 0.2353], ["N", 0.1667, 0.6667, 0.2498], ["N", 0.3333, 1.0, 0.2498], ["N", 0.1667, 0.1667, 0.2498], ["N", 0.3333, 0.5, 0.2498], ["N", 0.5, 0.8333, 0.2498], ["N", 0.5, 0.3333, 0.2498], ["N", 0.6667, 0.6667, 0.2498], ["N", 0.8333, 1.0, 0.2498], ["N", 0.6667, 0.1667, 0.2498], ["N", 0.8333, 0.5, 0.2498], ["N", 0.0, 0.8333, 0.2498], ["N", 1.0, 0.3333, 0.2498], ["H", 0.3333, 1.0, 0.2729], ["H", 0.1667, 0.1667, 0.2729], ["H", 0.3333, 0.5, 0.2729], ["H", 0.5, 0.8333, 0.2729], ["H", 0.6667, 0.6667, 0.2729], ["H", 0.6667, 0.1667, 0.2729], ["H", 0.8333, 0.5, 0.2729], ["H", 0.0, 0.8333, 0.2729], ["H", 1.0, 0.3333, 0.2729], ["Hf", 0.0131, 0.354, 0.7035], ["O", 0.8197, 0.6589, 0.6777], ["O", 0.6757, 0.3574, 0.6781], ["O", 0.8312, 0.3528, 0.7241], ["O", 0.9765, 0.1405, 0.8539], ["O", 0.1939, 0.6454, 0.8461], ["O", 0.6653, 0.8315, 0.6749], ["Nb", 0.8202, 0.6697, 0.8217], ["O", 0.3069, 0.1643, 0.9591], ["O", 0.1221, 0.2865, 0.6788], ["O", 0.9604, 0.0902, 0.7925], ["O", 0.4999, 0.0144, 0.9616], ["Nb", 0.0387, 0.5602, 0.8153], ["O", 0.8934, 0.9584, 0.7339], ["Hf", 0.6447, 0.4375, 0.9226], ["O", 0.916, 0.3932, 0.8334], ["Hf", 0.1828, 0.6915, 0.6991], ["O", 0.8771, 0.5656, 0.7956], ["O", 0.2451, 0.46, 0.918], ["O", 0.1681, 0.024, 0.8487], ["Hf", 0.3663, 0.8523, 0.9323], ["O", 0.856, 0.667, 0.9574], ["O", 0.6797, 0.0308, 0.7891], ["Hf", 0.8183, 0.8196, 0.9328], ["O", 0.1375, 0.2973, 0.9611], ["O", 0.6204, 0.2517, 0.9036], ["Hf", 0.3217, 0.3452, 0.9364], ["O", 0.4198, 0.7834, 0.7928], ["O", 0.8429, 0.5108, 0.9074], ["Hf", 0.1673, 0.0069, 0.9305], ["O", 0.815, 0.6898, 0.7371], ["Hf", 0.0219, 0.3444, 0.9316], ["O", 0.2742, 0.3839, 0.8534], ["Nb", 0.5473, 0.92, 0.8177], ["O", 0.1617, 0.5194, 0.7271], ["O", 0.4483, 0.3564, 0.902], ["Hf", 0.8039, 0.5195, 0.7114], ["O", 0.4763, 0.4546, 0.6783], ["Hf", 0.2517, 0.5271, 0.8743], ["O", 0.1908, 0.849, 0.9562], ["Nb", 0.5903, 0.6011, 0.7541], ["O", 0.0116, 0.8295, 0.9091], ["O", 0.9764, 0.9754, 0.6783], ["O", 0.41, 0.554, 0.7617], ["Hf", 0.8768, 0.2362, 0.8627], ["O", 0.6828, 0.6363, 0.9097], ["O", 0.6959, 0.8396, 0.9603], ["O", 0.1925, 0.7197, 0.9027], ["O", 0.8366, 0.2101, 0.6763], ["O", 0.1433, 0.7188, 0.7796], ["Hf", 0.1019, 0.1057, 0.7136], ["O", 0.0426, 0.4058, 0.8865], ["O", 0.5401, 0.979, 0.9076], ["Hf", 0.9937, 0.0038, 0.8281], ["O", 0.847, 0.206, 0.9616], ["O", 0.3612, 0.7107, 0.958], ["O", 0.0048, 0.707, 0.8425], ["O", 0.0227, 0.5041, 0.9553], ["Hf", 0.6711, 0.1518, 0.9355], ["Hf", 0.2993, 0.2292, 0.8674], ["Hf", 0.6661, 0.1816, 0.7026], ["O", 0.8403, 0.1982, 0.9077], ["O", 0.1333, 0.4882, 0.7937], ["O", 0.3558, 0.7027, 0.6758], ["O", 0.0065, 0.6483, 0.7241], ["O", 0.6695, 0.1068, 0.8491], ["O", 0.6184, 0.7528, 0.7283], ["Hf", 0.0233, 0.7858, 0.7584], ["O", 0.4611, 0.662, 0.8813], ["Hf", 0.8404, 0.0726, 0.7592], ["Hf", 0.8066, 0.8152, 0.7012], ["O", 0.0324, 0.5155, 0.6749], ["O", 0.5031, 0.1877, 0.7202], ["Hf", 0.5105, 0.0983, 0.8725], ["O", 0.2958, 0.1577, 0.6777], ["O", 0.173, 0.8309, 0.675], ["O", 0.6709, 0.0276, 0.7268], ["O", 0.6674, 0.3228, 0.9579], ["Hf", 0.2709, 0.6317, 0.765], ["Hf", 0.0009, 0.6526, 0.9281], ["O", 0.6127, 0.8224, 0.8373], ["O", 0.6018, 0.4565, 0.7321], ["Hf", 0.5209, 0.8484, 0.7036], ["O", 0.7578, 0.8849, 0.8965], ["O", 0.8431, 0.8307, 0.8465], ["O", 0.4555, 0.2176, 0.851], ["O", 0.288, 0.2671, 0.7296], ["O", 0.3887, 0.9234, 0.8446], ["O", 0.955, 0.8403, 0.7959], ["O", 0.6755, 0.5803, 0.8504], ["O", 0.5323, 0.0049, 0.6763], ["Nb", 0.6502, 0.7257, 0.8731], ["Nb", 0.4316, 0.2983, 0.7045], ["O", 0.0045, 0.215, 0.7341], ["O", 0.1852, 0.172, 0.9075], ["O", 0.999, 0.9739, 0.957], ["O", 0.6727, 0.6426, 0.7916], ["O", 0.3053, 0.9918, 0.8985], ["Hf", 0.1923, 0.8305, 0.8635], ["O", 0.5076, 0.4647, 0.9576], ["O", 0.1274, 0.9607, 0.7359], ["O", 0.3498, 0.7877, 0.73]]}, "structure_after_r2scan": {"lattice_angstrom": [[9.567, 5.524, 0.0], [-9.567, 5.524, 0.0], [0.0, 0.0, 44.158]], "sites_fractional": [["Ga", 0.0042, 0.5028, 0.6333], ["Ga", 0.1666, 0.8353, 0.6344], ["Ga", 0.9977, 0.9989, 0.6359], ["Ga", 0.1624, 0.3281, 0.6375], ["Ga", 0.3355, 0.6696, 0.6346], ["Ga", 0.3276, 0.1635, 0.6356], ["Ga", 0.496, 0.4949, 0.6376], ["Ga", 0.6655, 0.8343, 0.6328], ["Ga", 0.501, 0.0009, 0.6345], ["Ga", 0.6676, 0.3378, 0.6355], ["Ga", 0.832, 0.6655, 0.6349], ["Ga", 0.8341, 0.172, 0.6355], ["N", 0.1696, 0.6696, 0.6196], ["N", 0.3349, 0.0021, 0.6209], ["N", 0.1628, 0.1641, 0.621], ["N", 0.3305, 0.4976, 0.6226], ["N", 0.5006, 0.8353, 0.6195], ["N", 0.4973, 0.3305, 0.6213], ["N", 0.6628, 0.663, 0.6214], ["N", 0.8337, 0.0037, 0.6212], ["N", 0.6666, 0.1704, 0.6209], ["N", 0.8351, 0.5017, 0.6208], ["N", 0.997, 0.833, 0.6208], ["N", 0.0018, 0.3347, 0.6203], ["Ga", 0.1674, 0.6673, 0.5761], ["Ga", 0.3339, 0.0008, 0.5767], ["Ga", 0.1661, 0.1666, 0.5769], ["Ga", 0.3327, 0.4991, 0.5776], ["Ga", 0.4997, 0.8337, 0.5759], ["Ga", 0.4995, 0.3328, 0.5771], ["Ga", 0.6656, 0.6652, 0.5769], ["Ga", 0.8342, 0.0014, 0.5768], ["Ga", 0.6669, 0.1675, 0.5768], ["Ga", 0.8334, 0.5001, 0.5765], ["Ga", 0.9996, 0.8335, 0.5767], ["Ga", 0.0007, 0.3333, 0.5766], ["N", 0.0, 0.5, 0.5621], ["N", 0.1667, 0.8333, 0.5621], ["N", 0.0, 0.0, 0.5621], ["N", 0.1667, 0.3333, 0.5621], ["N", 0.3333, 0.6667, 0.5621], ["N", 0.3333, 0.1667, 0.5621], ["N", 0.5, 0.5, 0.5621], ["N", 0.6667, 0.8333, 0.5621], ["N", 0.5, 0.0, 0.5621], ["N", 0.6667, 0.3333, 0.5621], ["N", 0.8333, 0.6667, 0.5621], ["N", 0.8333, 0.1667, 0.5621], ["Ga", 0.0, 0.5, 0.5178], ["Ga", 0.1667, 0.8333, 0.5178], ["Ga", 0.0, 0.0, 0.5178], ["Ga", 0.1667, 0.3333, 0.5178], ["Ga", 0.3333, 0.6667, 0.5178], ["Ga", 0.3333, 0.1667, 0.5178], ["Ga", 0.5, 0.5, 0.5178], ["Ga", 0.6667, 0.8333, 0.5178], ["Ga", 0.5, 0.0, 0.5178], ["Ga", 0.6667, 0.3333, 0.5178], ["Ga", 0.8333, 0.6667, 0.5178], ["Ga", 0.8333, 0.1667, 0.5178], ["N", 0.1667, 0.6667, 0.5033], ["N", 0.3333, 1.0, 0.5033], ["N", 0.1667, 0.1667, 0.5033], ["N", 0.3333, 0.5, 0.5033], ["N", 0.5, 0.8333, 0.5033], ["N", 0.5, 0.3333, 0.5033], ["N", 0.6667, 0.6667, 0.5033], ["N", 0.8333, 1.0, 0.5033], ["N", 0.6667, 0.1667, 0.5033], ["N", 0.8333, 0.5, 0.5033], ["N", 0.0, 0.8333, 0.5033], ["N", 1.0, 0.3333, 0.5033], ["Ga", 0.1667, 0.6667, 0.4589], ["Ga", 0.3333, 1.0, 0.4589], ["Ga", 0.1667, 0.1667, 0.4589], ["Ga", 0.3333, 0.5, 0.4589], ["Ga", 0.5, 0.8333, 0.4589], ["Ga", 0.5, 0.3333, 0.4589], ["Ga", 0.6667, 0.6667, 0.4589], ["Ga", 0.8333, 1.0, 0.4589], ["Ga", 0.6667, 0.1667, 0.4589], ["Ga", 0.8333, 0.5, 0.4589], ["Ga", 0.0, 0.8333, 0.4589], ["Ga", 1.0, 0.3333, 0.4589], ["N", 0.0, 0.5, 0.4445], ["N", 0.1667, 0.8333, 0.4445], ["N", 0.0, 0.0, 0.4445], ["N", 0.1667, 0.3333, 0.4445], ["N", 0.3333, 0.6667, 0.4445], ["N", 0.3333, 0.1667, 0.4445], ["N", 0.5, 0.5, 0.4445], ["N", 0.6667, 0.8333, 0.4445], ["N", 0.5, 0.0, 0.4445], ["N", 0.6667, 0.3333, 0.4445], ["N", 0.8333, 0.6667, 0.4445], ["N", 0.8333, 0.1667, 0.4445], ["Ga", 0.0, 0.5, 0.4001], ["Ga", 0.1667, 0.8333, 0.4001], ["Ga", 0.0, 0.0, 0.4001], ["Ga", 0.1667, 0.3333, 0.4001], ["Ga", 0.3333, 0.6667, 0.4001], ["Ga", 0.3333, 0.1667, 0.4001], ["Ga", 0.5, 0.5, 0.4001], ["Ga", 0.6667, 0.8333, 0.4001], ["Ga", 0.5, 0.0, 0.4001], ["Ga", 0.6667, 0.3333, 0.4001], ["Ga", 0.8333, 0.6667, 0.4001], ["Ga", 0.8333, 0.1667, 0.4001], ["N", 0.1667, 0.6667, 0.3856], ["N", 0.3333, 1.0, 0.3856], ["N", 0.1667, 0.1667, 0.3856], ["N", 0.3333, 0.5, 0.3856], ["N", 0.5, 0.8333, 0.3856], ["N", 0.5, 0.3333, 0.3856], ["N", 0.6667, 0.6667, 0.3856], ["N", 0.8333, 1.0, 0.3856], ["N", 0.6667, 0.1667, 0.3856], ["N", 0.8333, 0.5, 0.3856], ["N", 0.0, 0.8333, 0.3856], ["N", 1.0, 0.3333, 0.3856], ["H", 0.3333, 1.0, 0.3625], ["H", 0.1667, 0.1667, 0.3625], ["H", 0.3333, 0.5, 0.3625], ["H", 0.5, 0.8333, 0.3625], ["H", 0.6667, 0.6667, 0.3625], ["H", 0.6667, 0.1667, 0.3625], ["H", 0.8333, 0.5, 0.3625], ["H", 0.0, 0.8333, 0.3625], ["H", 1.0, 0.3333, 0.3625], ["Ga", 0.0023, 0.4998, 0.9991], ["Ga", 0.1696, 0.8353, 0.9995], ["Ga", 0.999, 0.9995, 0.9991], ["Ga", 0.1615, 0.3284, 0.0024], ["Ga", 0.3375, 0.6703, 0.9983], ["Ga", 0.3321, 0.1658, 0.0004], ["Ga", 0.5036, 0.4978, 0.9991], ["Ga", 0.6678, 0.8338, 0.0008], ["Ga", 0.4999, 0.9999, 0.0029], ["Ga", 0.6662, 0.3316, 0.9998], ["Ga", 0.8358, 0.6659, 0.9997], ["Ga", 0.8352, 0.1697, 0.0018], ["N", 0.168, 0.6674, 0.0134], ["N", 0.3319, 0.0002, 0.0151], ["N", 0.1646, 0.1632, 0.0153], ["N", 0.3348, 0.5, 0.0127], ["N", 0.5019, 0.8332, 0.0153], ["N", 0.4998, 0.3308, 0.0147], ["N", 0.6681, 0.664, 0.0142], ["N", 0.836, 0.0025, 0.0147], ["N", 0.667, 0.1674, 0.0156], ["N", 0.8352, 0.4988, 0.0136], ["N", 0.0019, 0.8334, 0.014], ["N", 0.001, 0.3372, 0.0158], ["Ga", 0.1669, 0.6668, 0.0581], ["Ga", 0.3326, 0.0001, 0.0591], ["Ga", 0.1661, 0.1655, 0.0591], ["Ga", 0.3342, 0.5008, 0.058], ["Ga", 0.5003, 0.8329, 0.059], ["Ga", 0.5, 0.3329, 0.0586], ["Ga", 0.6669, 0.6659, 0.0585], ["Ga", 0.8342, 0.0004, 0.0587], ["Ga", 0.6668, 0.1672, 0.0593], ["Ga", 0.8338, 0.4998, 0.0583], ["Ga", 0.0005, 0.8336, 0.0583], ["Ga", 0.0001, 0.3344, 0.0594], ["N", 0.0, 0.5, 0.0733], ["N", 0.1667, 0.8333, 0.0733], ["N", 0.0, 0.0, 0.0733], ["N", 0.1667, 0.3333, 0.0733], ["N", 0.3333, 0.6667, 0.0733], ["N", 0.3333, 0.1667, 0.0733], ["N", 0.5, 0.5, 0.0733], ["N", 0.6667, 0.8333, 0.0733], ["N", 0.5, 0.0, 0.0733], ["N", 0.6667, 0.3333, 0.0733], ["N", 0.8333, 0.6667, 0.0733], ["N", 0.8333, 0.1667, 0.0733], ["Ga", 0.0, 0.5, 0.1176], ["Ga", 0.1667, 0.8333, 0.1176], ["Ga", 0.0, 0.0, 0.1176], ["Ga", 0.1667, 0.3333, 0.1176], ["Ga", 0.3333, 0.6667, 0.1176], ["Ga", 0.3333, 0.1667, 0.1176], ["Ga", 0.5, 0.5, 0.1176], ["Ga", 0.6667, 0.8333, 0.1176], ["Ga", 0.5, 0.0, 0.1176], ["Ga", 0.6667, 0.3333, 0.1176], ["Ga", 0.8333, 0.6667, 0.1176], ["Ga", 0.8333, 0.1667, 0.1176], ["N", 0.1667, 0.6667, 0.1321], ["N", 0.3333, 1.0, 0.1321], ["N", 0.1667, 0.1667, 0.1321], ["N", 0.3333, 0.5, 0.1321], ["N", 0.5, 0.8333, 0.1321], ["N", 0.5, 0.3333, 0.1321], ["N", 0.6667, 0.6667, 0.1321], ["N", 0.8333, 1.0, 0.1321], ["N", 0.6667, 0.1667, 0.1321], ["N", 0.8333, 0.5, 0.1321], ["N", 0.0, 0.8333, 0.1321], ["N", 1.0, 0.3333, 0.1321], ["Ga", 0.1667, 0.6667, 0.1764], ["Ga", 0.3333, 1.0, 0.1764], ["Ga", 0.1667, 0.1667, 0.1764], ["Ga", 0.3333, 0.5, 0.1764], ["Ga", 0.5, 0.8333, 0.1764], ["Ga", 0.5, 0.3333, 0.1764], ["Ga", 0.6667, 0.6667, 0.1764], ["Ga", 0.8333, 1.0, 0.1764], ["Ga", 0.6667, 0.1667, 0.1764], ["Ga", 0.8333, 0.5, 0.1764], ["Ga", 0.0, 0.8333, 0.1764], ["Ga", 1.0, 0.3333, 0.1764], ["N", 0.0, 0.5, 0.1909], ["N", 0.1667, 0.8333, 0.1909], ["N", 0.0, 0.0, 0.1909], ["N", 0.1667, 0.3333, 0.1909], ["N", 0.3333, 0.6667, 0.1909], ["N", 0.3333, 0.1667, 0.1909], ["N", 0.5, 0.5, 0.1909], ["N", 0.6667, 0.8333, 0.1909], ["N", 0.5, 0.0, 0.1909], ["N", 0.6667, 0.3333, 0.1909], ["N", 0.8333, 0.6667, 0.1909], ["N", 0.8333, 0.1667, 0.1909], ["Ga", 0.0, 0.5, 0.2353], ["Ga", 0.1667, 0.8333, 0.2353], ["Ga", 0.0, 0.0, 0.2353], ["Ga", 0.1667, 0.3333, 0.2353], ["Ga", 0.3333, 0.6667, 0.2353], ["Ga", 0.3333, 0.1667, 0.2353], ["Ga", 0.5, 0.5, 0.2353], ["Ga", 0.6667, 0.8333, 0.2353], ["Ga", 0.5, 0.0, 0.2353], ["Ga", 0.6667, 0.3333, 0.2353], ["Ga", 0.8333, 0.6667, 0.2353], ["Ga", 0.8333, 0.1667, 0.2353], ["N", 0.1667, 0.6667, 0.2498], ["N", 0.3333, 1.0, 0.2498], ["N", 0.1667, 0.1667, 0.2498], ["N", 0.3333, 0.5, 0.2498], ["N", 0.5, 0.8333, 0.2498], ["N", 0.5, 0.3333, 0.2498], ["N", 0.6667, 0.6667, 0.2498], ["N", 0.8333, 1.0, 0.2498], ["N", 0.6667, 0.1667, 0.2498], ["N", 0.8333, 0.5, 0.2498], ["N", 0.0, 0.8333, 0.2498], ["N", 1.0, 0.3333, 0.2498], ["H", 0.3333, 1.0, 0.2729], ["H", 0.1667, 0.1667, 0.2729], ["H", 0.3333, 0.5, 0.2729], ["H", 0.5, 0.8333, 0.2729], ["H", 0.6667, 0.6667, 0.2729], ["H", 0.6667, 0.1667, 0.2729], ["H", 0.8333, 0.5, 0.2729], ["H", 0.0, 0.8333, 0.2729], ["H", 1.0, 0.3333, 0.2729], ["Hf", 0.0132, 0.3566, 0.7033], ["O", 0.8175, 0.6597, 0.6776], ["O", 0.6752, 0.3575, 0.6779], ["O", 0.83, 0.3544, 0.724], ["O", 0.9614, 0.1417, 0.8528], ["O", 0.1853, 0.648, 0.846], ["O", 0.664, 0.8337, 0.6747], ["Nb", 0.8148, 0.674, 0.8218], ["O", 0.2999, 0.1631, 0.9588], ["O", 0.123, 0.2909, 0.6784], ["O", 0.9707, 0.0985, 0.7909], ["O", 0.4946, 0.0118, 0.9615], ["Nb", 0.0343, 0.5648, 0.8145], ["O", 0.8887, 0.9578, 0.7339], ["Hf", 0.6353, 0.4365, 0.9224], ["O", 0.9078, 0.3979, 0.8326], ["Hf", 0.1798, 0.6944, 0.6994], ["O", 0.874, 0.5736, 0.7946], ["O", 0.2329, 0.4567, 0.9179], ["O", 0.1576, 0.0274, 0.849], ["Hf", 0.3597, 0.8506, 0.932], ["O", 0.8507, 0.6647, 0.9574], ["O", 0.6846, 0.0273, 0.7904], ["Hf", 0.8113, 0.8166, 0.9327], ["O", 0.1294, 0.2965, 0.9613], ["O", 0.6081, 0.2512, 0.9034], ["Hf", 0.3121, 0.3445, 0.9362], ["O", 0.4168, 0.7912, 0.7921], ["O", 0.8343, 0.5085, 0.9075], ["Hf", 0.1602, 0.0061, 0.9303], ["O", 0.8096, 0.6898, 0.7369], ["Hf", 0.0126, 0.3422, 0.9313], ["O", 0.2636, 0.3879, 0.8533], ["Nb", 0.5415, 0.9253, 0.8177], ["O", 0.1582, 0.522, 0.7274], ["O", 0.4385, 0.3573, 0.9018], ["Hf", 0.8003, 0.5195, 0.7114], ["O", 0.4761, 0.4538, 0.6782], ["Hf", 0.2427, 0.5304, 0.8747], ["O", 0.1857, 0.8492, 0.9561], ["Nb", 0.5866, 0.6015, 0.754], ["O", 0.0045, 0.8273, 0.909], ["O", 0.9747, 0.9761, 0.6782], ["O", 0.4069, 0.5559, 0.762], ["Hf", 0.8669, 0.2414, 0.8621], ["O", 0.6759, 0.635, 0.9095], ["O", 0.688, 0.8326, 0.9605], ["O", 0.1858, 0.7174, 0.9026], ["O", 0.8363, 0.211, 0.6762], ["O", 0.1397, 0.7214, 0.7799], ["Hf", 0.0999, 0.1051, 0.7138], ["O", 0.0326, 0.4076, 0.8863], ["O", 0.5312, 0.9803, 0.907], ["Hf", 0.9862, 0.0071, 0.8277], ["O", 0.8386, 0.2029, 0.9612], ["O", 0.3534, 0.7091, 0.958], ["O", 0.9953, 0.7095, 0.8427], ["O", 0.0156, 0.5031, 0.9553], ["Hf", 0.6622, 0.1516, 0.9349], ["Hf", 0.2901, 0.2336, 0.8671], ["Hf", 0.6661, 0.1815, 0.7029], ["O", 0.8297, 0.2002, 0.907], ["O", 0.1309, 0.4919, 0.7941], ["O", 0.3532, 0.7046, 0.6758], ["O", 0.0025, 0.6501, 0.7241], ["O", 0.6589, 0.1123, 0.8483], ["O", 0.6133, 0.7504, 0.7276], ["Hf", 0.0155, 0.7841, 0.7589], ["O", 0.4518, 0.6617, 0.8828], ["Hf", 0.8424, 0.076, 0.7592], ["Hf", 0.8041, 0.8162, 0.701], ["O", 0.0311, 0.518, 0.6749], ["O", 0.502, 0.1873, 0.7199], ["Hf", 0.4988, 0.0996, 0.872], ["O", 0.2963, 0.1577, 0.6774], ["O", 0.1709, 0.8329, 0.6749], ["O", 0.6677, 0.0273, 0.7273], ["O", 0.6607, 0.3227, 0.9579], ["Hf", 0.2689, 0.6342, 0.7652], ["Hf", 0.9934, 0.6496, 0.9278], ["O", 0.5945, 0.8213, 0.8389], ["O", 0.5982, 0.4557, 0.7324], ["Hf", 0.5178, 0.8486, 0.7038], ["O", 0.7514, 0.8843, 0.8969], ["O", 0.8276, 0.8346, 0.8451], ["O", 0.4451, 0.2204, 0.8508], ["O", 0.2855, 0.2647, 0.7299], ["O", 0.3774, 0.9257, 0.8442], ["O", 0.9508, 0.8438, 0.7962], ["O", 0.6685, 0.5844, 0.8505], ["O", 0.5326, 0.0067, 0.6762], ["Nb", 0.6408, 0.7271, 0.8732], ["Nb", 0.4297, 0.2976, 0.7046], ["O", 0.0037, 0.2154, 0.7332], ["O", 0.1768, 0.1714, 0.9075], ["O", 0.992, 0.972, 0.9569], ["O", 0.6703, 0.6499, 0.7913], ["O", 0.2963, 0.9902, 0.8986], ["Hf", 0.183, 0.8312, 0.8636], ["O", 0.4987, 0.4631, 0.9575], ["O", 0.1207, 0.9576, 0.7359], ["O", 0.3465, 0.7895, 0.73]]}, "definitions": "The barrier for holes is the channel's valence edge less the insulator's, and that for electrons is the insulator's conduction edge less the channel's. By our own rule, the glass's valence edge passes over one filled level for every 20 anions, which in oxides usually puts it 0.2 to 0.7 eV under the highest, and with nitrogen can put it further. Its conduction edge passes over up to as many empty levels that are spread over fewer than ten atoms.", "run_times": ["r²SCAN and HSE06 on the channel's crystal (4 atoms): 11 s on 16 vCPUs (Intel Xeon).", "melt, quench and vibrations of the glass with PET-MAD, 6 runs (93 atoms): 2,270 to 2,633 s each on 4 vCPUs (AMD EPYC).", "r²SCAN relaxation of the glass in the DFT code, 6 runs (93 atoms): 191 to 855 s each on 16 vCPUs (AMD EPYC, Intel Xeon).", "levels of the glass in the DFT code, once with HSE06 and twice with dielectric-dependent PBE0, 6 runs (93 atoms): 351 to 581 s each on 16 vCPUs (AMD EPYC).", "melt and quench of the insulator on the channel with PET-MAD, 10 runs (270 atoms): 647 to 4,005 s each on 16 vCPUs (AMD EPYC, Intel Xeon).", "r²SCAN relaxation of the stack in the DFT code, 10 runs (360 atoms): 388 to 1,574 s each on 16 vCPUs (AMD EPYC, Intel Xeon)."]}